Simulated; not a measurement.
{"formula": "CrRh3", "space_group": "Pmmn", "property": "orbital make-up of the electronic states", "method": {"name": "r²SCAN, with Löwdin's projections of the states", "program": "our DFT code", "known_error": "In our tests on 61 crystals, our DFT code and VASP agreed within 0.05 eV on a centre and 1 point on a share nine times in ten, but another choice of orbitals often changes a share by 10 to 60% of itself, and typically moves a centre by 0.1 eV, or by 0.3 for an early metal's d and 0.7 for a metal's p."}, "notes": ["Our DFT code projects the states on free atoms' orbitals, made orthogonal by Löwdin's method, and our own script averages over energy, so counts and shares are approximate.", "A shell's centre is the mean energy of the middle 80% of its filled states, over all its element's atoms, and its marks are the means around their 10% and 90% points. Its count includes its share of the bonds, so a formally empty shell has one too.", "Energies are from the Fermi level, and states are counted down to −12 eV, or −17 for Cr 3d. A shell may have gaps between its marks, so its centre is a mean and needn't be a level. Weight in a distant band can pull a mark far out, and the centre too.", "Densities of states are of both spins, and are converged to about 5%, except beside narrow peaks and in dips. Those at the Fermi level are averaged over about 0.1 eV, so beside a steep edge they take in its tail.", "The rest of the states lies in shells that aren't named, such as most elements' outer s, or in no orbital, as between the atoms. Most metals' empty p shells aren't projected on, so their neighbours' counts and shares take in part of that weight.", "The remaining notes are on the crystal's structure and ground state.", "r²SCAN puts the magnetic metals Cr, Fe and Co too low in energy beside many of their compounds, so one that has been made can seem unstable, most of all where that element is among its competing phases.", "r²SCAN can give a metal moments that are too large, or that the real one lacks, and can choose the wrong order."], "structure": {"origin_choice": 2, "cell": {"a": 4.292, "b": 5.392, "c": 4.682}, "sites": [["Cr", "2a", 0.25, 0.25, 0.1699], ["Rh", "2b", 0.25, 0.75, 0.165], ["Rh", "4e", 0.25, 0.0024, 0.6682]], "relaxed_in": "r²SCAN", "starting_structure": "a calculated one from the Alexandria database"}, "values": {"filled_shells": {"Cr 3d": {"electrons_per_atom": 4.9, "centre_eV": -2.25, "lower_mark_eV": -5.0, "upper_mark_eV": -0.5}, "Rh 4d": {"electrons_per_atom": 8.2, "centre_eV": -3.18, "lower_mark_eV": -5.4, "upper_mark_eV": -0.9}}, "states_at_the_fermi_level_per_eV_per_atom": 1.1, "mean_states_per_eV_per_atom_in_ranges_from_the_fermi_level": {"−1.5 to 0 eV": 1.16, "−0.3 to 0 eV": 1.0, "0 to 0.3 eV": 1.2, "0 to 1.5 eV": 0.91}, "shares_at_the_fermi_level_percent": {"Rh 4d": 70, "Cr 3d": 23, "the rest": 6}, "states_at_the_fermi_level_per_eV_per_atom_of_its_element": {"Cr 3d": 1.03, "Rh 4d": 1.03}}, "ground_state": {"method": "r²SCAN", "program": "our DFT code", "energy_above_hull_meV_per_atom": 46, "magnetic_order": "antiferromagnetic"}, "notes_on_the_results": {"notes": ["Within 1.5 eV of the Fermi level the density of states, per eV and atom and averaged over about 0.1 eV, is highest (1.48) at −0.95 eV. Within 1.5 eV of the Fermi level it is lowest (0.28) at +1.30 eV.", "The remaining notes are on the crystal's structure and ground state.", "The crystal lies 46 meV per atom above another structure of this formula, one from the Materials Project in space group Pm-3m."]}, "run_times": {"this_property": ["Our DFT code, r²SCAN single point with density of states (16 atoms, 224 k-points, 1,260-point k-mesh for the density of states, spin-polarised): 95 s on 16 vCPUs (Intel Xeon)."]}}